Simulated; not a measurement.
{"formula": "FeGa2TeO8", "space_group": "Cmmm", "property": "magnetic moments under pressure", "method": {"name": "r²SCAN+U (U = 2.5 eV on Fe), from cells of slightly less and more volume with the shape and atoms relaxed, at 0 K", "program": "dft", "known_error": "In our tests of r²SCAN on three strongly magnetic metals, the net moment's fall with pressure was within 12% of the measured one in two of them, but three times too small in YFe₂, and in 29 crystals whose d ln m/d ln V was 1 or more, another meta-GGA found no magnetic order in half, and typically differed by a factor of two in the rest."}, "notes": ["The values leave out spin–orbit coupling.", "The remaining notes are on the crystal's structure and ground state.", "r²SCAN+U can choose the wrong magnetic order, or give one to a crystal that really has none."], "caution": "Some of these results are doubtful; see the notes after them.", "values": {"log_moment_slope_with_log_volume": null, "hydrostatic_bulk_modulus_GPa": 175}, "structure": {"cell": {"a": 6.261, "b": 6.53, "c": 6.051}, "sites": [["Fe", "2a", 0, 0, 0], ["Ga", "4l", 0, 0.5, 0.2462], ["Te", "2d", 0, 0, 0.5], ["O", "4g", 0.301, 0, 0], ["O", "4h", 0.3046, 0, 0.5], ["O", "8n", 0, 0.1928, 0.2585]], "relaxed_in": "r²SCAN+U (U = 2.5 eV on Fe)", "starting_structure": "a calculated one from the Alexandria database"}, "ground_state": {"method": "r²SCAN+U", "program": "dft", "energy_above_hull_meV_per_atom": 83, "magnetic_order": "antiferromagnetic", "kind_of_order_is_decided_in_this_method": false}, "notes_on_the_results": {"notes": ["With 2% less and more volume (steps of 0.02 in ln V), and the shape and atoms relaxed, in the same magnetic order, the pressure changes by +3.54 and −3.47 GPa, which is a bulk modulus of 175 GPa. Each 1% of volume changes a by 0.36%, b by 0.48% and c by 0.17%.", "The integral of the spin density's size, which is 0.38 μB per atom, changes by −2.64% when squeezed and by +1.45% when stretched. Those make no single slope, as where the spin state changes. The squeezed side alone gives a d ln m/d ln V of 1.32 and the stretched side 0.73, and neither counts as a result.", "Its elastic constants didn't settle whether the structure is mechanically stable, and these results are for it with its symmetry kept.", "The remaining notes are on the crystal's structure and ground state.", "The magnetic order is undecided, since the lowest states are too close to rank with confidence.", "The ground state's Fermi level lies about 1.2 eV below a gap of about 1.0 eV, with 2 holes between them for every 24 atoms.", "The crystal comes out as a metal with its U, which suits insulators: a U favours moments, and an order of charges or orbitals that would open a gap can be missed."]}, "run_times": {"this_property": ["r²SCAN+U relaxation in a fixed cell, 8 runs (24 atoms, 384 k-points, spin-polarised): from 30 s (1 step) to 70 s (4 steps) on 16 vCPUs (AMD EPYC), summing to 7.0 min."]}}